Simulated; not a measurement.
{"formula": "MgHf2Co3", "space_group": "P4/mmm", "property": "Bader charges", "method": {"name": "r²SCAN, with Bader's analysis of the density", "program": "our DFT code", "known_error": "In our tests on over 100 crystals, our DFT code's and VASP's mean charges of an element differed by 0.01 e in the median, and by about 0.3 e at most, in perchlorates, where our DFT code's match a calculation with all the electrons."}, "notes": ["Sites are numbered by element in the order of the structure's list, and are given only where an element's atoms differ by 0.05 e or more.", "A Bader charge is not an oxidation state: in a salt it's usually smaller, and in an alloy it also counts how the atoms share the space.", "Our own script averages the atoms' charges, and gives any maximum of the density on a bond between two like atoms of a non-metal or metalloid to those atoms.", "Electrons between the atoms, as in an electride, count as an atom's unless the density has a maximum there.", "The values leave out spin–orbit coupling.", "The remaining notes are on the crystal's structure and ground state.", "r²SCAN puts the magnetic metals Cr, Fe and Co too low in energy beside many of their compounds, so one that has been made can seem unstable, most of all where that element is among its competing phases.", "r²SCAN can give a metal moments that are too large, or that the real one lacks, and can choose the wrong order."], "values": {"mean_charges_e": {"Mg": 1.55, "Hf": 1.33, "Co": -1.4}, "charges_of_unlike_sites_e": {"Co1": -1.19, "Co2": -1.51}, "mean_basin_volumes_Å3": {"Mg": 5.7, "Hf": 14.0, "Co": 19.6}}, "structure": {"cell": {"a": 3.154, "c": 9.293}, "sites": [["Mg", "1a", 0, 0, 0], ["Hf", "2g", 0, 0, 0.3265], ["Co", "1d", 0.5, 0.5, 0.5], ["Co", "2h", 0.5, 0.5, 0.1739]], "relaxed_in": "r²SCAN", "starting_structure": "a calculated one from the Alexandria database"}, "ground_state": {"method": "r²SCAN", "program": "our DFT code", "energy_above_hull_meV_per_atom": 52, "magnetic_order": "antiferromagnetic"}, "run_times": {"this_property": ["Our DFT code, r²SCAN single point with Bader charges (12 atoms, 484 k-points, spin-polarised): 37 s on 16 vCPUs (AMD EPYC)."]}}